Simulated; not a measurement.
{"formula": "Hf6Al7", "space_group": "R-3m", "property": "electric field gradients and quadrupole couplings", "method": {"name": "r²SCAN", "program": "dft", "known_error": "In our tests on 74 crystals, 83 quadrupole couplings of various elements lay typically 10% from the measured ones, and within 25% four times in five, though small ones can be far off."}, "notes": ["The gradients are for atoms at rest. Vzz is the tensor's principal value of largest size. A coupling is the size of eQVzz/h, for the isotope's tabulated quadrupole moment Q (Stone, IAEA, INDC(NDS)-0833, 2021). A site's number counts its element's sites in the structure's order.", "Spin–orbit coupling is left out, which can move the gradients at and beside Hf. In our tests it moved some heavy elements' by next to nothing, and Bi's in Bi₂Se₃ by over half."], "caution": "Some of these results are doubtful; see the notes after them.", "structure": {"cell": {"a": 5.301, "c": 29.099}, "sites": [["Hf", "6c", 0, 0, 0.1657], ["Hf", "6c", 0, 0, 0.3508], ["Hf", "6c", 0, 0, 0.4543], ["Al", "3a", 0, 0, 0], ["Al", "18h", 0.1643, 0.8357, 0.7424]], "relaxed_in": "r²SCAN", "starting_structure": "a calculated one from the Alexandria database"}, "values": {"sites": {"Hf1": {"Vzz_1e21_V_per_m2": 16.7, "asymmetry": 0.0, "isotope": "177Hf", "quadrupole_coupling_size_MHz": 1357, "highest_NQR_line_MHz": 291}, "Hf2": {"Vzz_1e21_V_per_m2": -8.15, "asymmetry": 0.0, "isotope": "177Hf", "quadrupole_coupling_size_MHz": 664, "highest_NQR_line_MHz": 142}, "Hf3": {"Vzz_1e21_V_per_m2": 11.9, "asymmetry": 0.0, "isotope": "177Hf", "quadrupole_coupling_size_MHz": 974, "highest_NQR_line_MHz": 209}, "Al1": {"Vzz_1e21_V_per_m2": 1.07, "asymmetry": 0.0, "Vzz_axis": "along c", "isotope": "27Al", "quadrupole_coupling_size_MHz": 3.81, "highest_NQR_line_MHz": 1.14}, "Al2": {"Vzz_1e21_V_per_m2": 0.82, "asymmetry": 0.27, "Vzz_axis": "at 30° to its shortest bond (to Al)", "isotope": "27Al", "quadrupole_coupling_size_MHz": 2.92, "highest_NQR_line_MHz": 0.863}}}, "ground_state": {"method": "r²SCAN", "program": "dft", "energy_above_hull_meV_per_atom": 0, "magnetic_order": "none"}, "notes_on_the_results": {"notes": ["By Löwdin's projections, Al1's p orbital along the axis of Vzz holds 0.65 electrons, and the two across it 0.83 each on average; Al2's p orbital along the axis of Vzz holds 0.70 electrons, and the two across it 0.86 each on average. These counts move charge from anions to cations, so they compare only between sites with like neighbours, and to about 0.03 electron. In our tests an imbalance of under 0.2 electron followed the gradient poorly.", "At Hf1, Hf2 and Hf3, a coarser mesh of k-points may change the gradient by up to a quarter, or by 0.04 × 10²¹ V/m² where it is small."]}, "run_times": {"this_property": ["r²SCAN single point with electric field gradients (13 atoms, 864 k-points): 15 s on 16 vCPUs (AMD EPYC).", "r²SCAN single point with electric field gradients (13 atoms, 400 k-points): 25 s on 4 vCPUs (AMD EPYC).", "r²SCAN single point (13 atoms, 400 k-points): 38 s on 4 vCPUs (AMD EPYC).", "Together these used 8.2 vCPU-minutes."]}}